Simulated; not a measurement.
{"formula": "ScIr3", "space_group": "Pm-3m", "property": "Bader charges", "method": {"name": "r²SCAN, with Bader's analysis of the density", "program": "our DFT code", "known_error": "In our tests on over 100 crystals, our DFT code's and VASP's mean charges of an element differed by 0.01 e in the median, and by about 0.3 e at most, in perchlorates, where our DFT code's match a calculation with all the electrons."}, "notes": ["A Bader charge is not an oxidation state: in a salt it's usually smaller, and in an alloy it also counts how the atoms share the space.", "Our own script averages the atoms' charges, and gives any maximum of the density on a bond between two like atoms of a non-metal or metalloid to those atoms.", "Electrons between the atoms, as in an electride, count as an atom's unless the density has a maximum there.", "The values leave out spin–orbit coupling."], "values": {"mean_charges_e": {"Sc": 1.64, "Ir": -0.55}, "mean_basin_volumes_Å3": {"Sc": 8.6, "Ir": 17.2}}, "structure": {"cell": {"a": 3.918}, "sites": [["Sc", "1a", 0, 0, 0], ["Ir", "3c", 0, 0.5, 0.5]], "relaxed_in": "r²SCAN", "starting_structure": "a calculated one from the Materials Project"}, "ground_state": {"method": "r²SCAN", "program": "our DFT code", "energy_above_hull_meV_per_atom": 6, "magnetic_order": "none"}, "run_times": {"this_property": ["Our DFT code, r²SCAN single point with Bader charges (4 atoms, 3,456 k-points): 8 s on 4 vCPUs (AMD EPYC)."]}}